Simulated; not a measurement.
{"formula": "Sr4Ti3O10", "space_group": "I4/mmm", "property": "spin–orbit splittings at the band edges", "method": {"name": "r²SCAN with spin–orbit coupling", "program": "dft", "known_error": "In our tests on 11 semiconductors with no atom heavier than tellurium, r²SCAN's split-off energies were typically 5% under the measured ones (in Carrier and Wei, arXiv:cond-mat/0403409), while its gaps are usually too narrow, and its spin splittings have had only one test against measurement (Sakano et al., arXiv:1205.3005)."}, "notes": ["The bands, and so the gap, were made self-consistent with spin–orbit coupling, with no atom moved.", "The crystal has an inversion, which with time reversal keeps every level twofold, so no band's spins are split.", "Coordinates of k are in the reciprocal axes of the conventional cell.", "The remaining notes are on the crystal's structure and ground state.", "The gap in r²SCAN is typically 20 to 30% too narrow, by our tests."], "values": {"r²SCAN_gap_without_the_coupling_eV": 2.26, "r²SCAN_gap_with_the_coupling_eV": 2.26, "valence_top_at": "zone-boundary point k = (0.5, 0.5, 0)", "conduction_bottom_at": "Γ", "valence_spin_splitting_meV": 0, "valence_spin_splitting_coefficient_α_eV_Å": 0, "conduction_spin_splitting_meV": 0, "conduction_spin_splitting_coefficient_α_eV_Å": 0}, "measured": ["Measured on Sr4Ti3O10 (I4/mmm): band gap 3.39 eV (film, 49.3 nm, in the basal plane, ellipsometry and reflectivity)."], "structure": {"cell": {"a": 3.905, "c": 28.146}, "sites": [["Sr", "4e", 0, 0, 0.2976], ["Sr", "4e", 0, 0, 0.4315], ["Ti", "2a", 0, 0, 0], ["Ti", "4e", 0, 0, 0.1401], ["O", "4c", 0, 0.5, 0], ["O", "4e", 0, 0, 0.0694], ["O", "4e", 0, 0, 0.2093], ["O", "8g", 0, 0.5, 0.1389]], "relaxed_in": "r²SCAN", "starting_structure": "a calculated one from the Materials Project"}, "ground_state": {"method": "r²SCAN", "program": "dft", "energy_above_hull_meV_per_atom": 0, "magnetic_order": "none"}, "notes_on_the_results": {"notes": ["Without the coupling, neither edge is a threefold level that lies clear of the other bands, so no split-off energy is given."]}, "run_times": {"this_property": ["r²SCAN+SOC single point with band energies (17 atoms, 49 k-points, with a search for the band edges): 5.1 min on 16 vCPUs (Intel Xeon)."]}}